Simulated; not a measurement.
{"formula": "RbNTeO3F4", "space_group": "P-1", "property": "orbital make-up of the electronic states", "method": {"name": "r²SCAN, with Löwdin's projections of the states", "program": "our DFT code", "known_error": "In our tests on 61 crystals, our DFT code and VASP agreed within 0.05 eV on a centre and 1 point on a share nine times in ten, but another choice of orbitals often changes a share by 10 to 60% of itself, and typically moves a centre by 0.1 eV, or by 0.3 for an early metal's d and 0.7 for a metal's p."}, "notes": ["Our DFT code projects the states on free atoms' orbitals, made orthogonal by Löwdin's method, and our own script averages over energy, so counts and shares are approximate.", "A shell's centre is the mean energy of the middle 80% of its filled states, over all its element's atoms, and its marks are the means around their 10% and 90% points. Its count includes its share of the bonds, so a formally empty shell has one too.", "What a shell has below the lowest energy that is counted, as in the 2s bands of N, O and F, is left out, so its count can be short.", "Energies are from the valence-band top, and states are counted down to −12 eV, or −17 for Rb 4p and Te 5s. A shell may have gaps between its marks, so its centre is a mean and needn't be a level. Weight in a distant band can pull a mark far out, and the centre too.", "The shares of the highest filled and the lowest empty state are means over any states that are degenerate with them. Those within 0.3 eV can differ, since a flatter band nearby can outweigh that state.", "The rest of the states lies in shells that aren't named, such as most elements' outer s, or in no orbital, as between the atoms. Most metals' empty p shells aren't projected on, so their neighbours' counts and shares take in part of that weight.", "These states are calculated without spin–orbit coupling, which would split Rb 4p and Te 5p.", "The remaining notes are on the crystal's structure and ground state.", "The gap in r²SCAN is typically 20 to 30% too narrow, by our tests."], "values": {"filled_shells": {"Rb 4p": {"electrons_per_atom": 6.0, "centre_eV": -8.11, "lower_mark_eV": -8.3, "upper_mark_eV": -7.5}, "N 2p": {"electrons_per_atom": 1.8, "centre_eV": -7.54, "lower_mark_eV": -8.1, "upper_mark_eV": -6.8}, "Te 5s": {"electrons_per_atom": 1.6, "centre_eV": -8.14, "lower_mark_eV": -10.9, "upper_mark_eV": -0.7}, "Te 5p": {"electrons_per_atom": 1.5, "centre_eV": -4.92, "lower_mark_eV": -7.0, "upper_mark_eV": -1.2}, "O 2p": {"electrons_per_atom": 4.5, "centre_eV": -2.98, "lower_mark_eV": -8.1, "upper_mark_eV": -0.3}, "F 2p": {"electrons_per_atom": 5.6, "centre_eV": -3.54, "lower_mark_eV": -5.9, "upper_mark_eV": -2.3}}, "shares_within_0.3_eV_of_the_valence_band_top_percent": {"O 2p": 91, "F 2p": 4, "Te 5p": 2, "Te 5s": 2, "the rest": 1}, "shares_within_0.3_eV_of_the_conduction_band_bottom_percent": {"O 2p": 51, "N 2p": 36, "Te 5p": 6, "F 2p": 2, "the rest": 5}, "shares_of_the_highest_filled_state_percent": {"O 2p": 81, "F 2p": 9, "Te 5s": 5, "Te 5p": 4, "the rest": 1}, "shares_of_the_lowest_empty_state_percent": {"O 2p": 48, "N 2p": 35, "Te 5p": 7, "F 2p": 2, "the rest": 7}}, "structure": {"cell": {"a": 8.92, "b": 9.091, "c": 9.457, "alpha": 76.5, "beta": 74.16, "gamma": 61.74}, "sites": [["Rb", "2i", 0.091, 0.141, 0.1409], ["Rb", "2i", 0.391, 0.3454, 0.7548], ["N", "2i", 0.1541, 0.5265, 0.149], ["N", "2i", 0.313, 0.0006, 0.5045], ["Te", "2i", 0.1191, 0.6706, 0.4233], ["Te", "2i", 0.3974, 0.8303, 0.812], ["O", "2i", 0.0398, 0.672, 0.1377], ["O", "2i", 0.1835, 0.4202, 0.0723], ["O", "2i", 0.2312, 0.0214, 0.6407], ["O", "2i", 0.2492, 0.1118, 0.4066], ["O", "2i", 0.25, 0.4817, 0.2476], ["O", "2i", 0.4495, 0.8723, 0.4812], ["F", "2i", 0.0982, 0.5035, 0.598], ["F", "2i", 0.1099, 0.7943, 0.5667], ["F", "2i", 0.1663, 0.9364, 0.9141], ["F", "2i", 0.2204, 0.8127, 0.2843], ["F", "2i", 0.3103, 0.6717, 0.8012], ["F", "2i", 0.3535, 0.54, 0.4428], ["F", "2i", 0.4013, 0.0202, 0.8792], ["F", "2i", 0.4404, 0.7108, 0.0025]], "relaxed_in": "r²SCAN", "starting_structure": "a calculated one from the Materials Project"}, "ground_state": {"method": "r²SCAN", "program": "our DFT code", "energy_above_hull_meV_per_atom": 0, "magnetic_order": "none"}, "notes_on_the_results": {"notes": ["The highest energy at which Rb 4p holds most of the states is −7.87 eV, and the next band begins 0.20 eV above that.", "The remaining notes are on the crystal's structure and ground state.", "The crystal's relaxation began in space group P1 with 40 atoms in the primitive cell, and ended within 0.03 Å of the higher symmetry of space group P-1."]}, "run_times": {"this_property": ["Our DFT code, r²SCAN single point with density of states (40 atoms, 48 k-points, 294-point k-mesh for the density of states): 5.4 min on 16 vCPUs (AMD EPYC)."]}}